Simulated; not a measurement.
{"formula": "NaPaP2", "space_group": "R-3m", "property": "effective masses", "method": {"name": "r²SCAN without spin–orbit coupling or phonons, as the bare bands' conductivity masses, averaged over each edge's carriers at 300 K", "program": "The DFT code and BoltzTraP2 26.3.1"}, "notes": ["A carrier's mass is the harmonic mean over directions.", "The distance to the next band is the least at one k-point, among the states within 0.1 eV of the edge.", "In reality an actinide's 5f bands are much changed by spin–orbit coupling and by correlation, which are left out, so the figures for any edge that is made of them are only a rough guide.", "Coordinates of k are in the reciprocal axes of the conventional cell.", "The remaining notes are on the crystal's structure and ground state.", "Few compounds of Pa have been made, so a missing competing phase is likelier than usual.", "The gap in r²SCAN is typically 20 to 30% too narrow, by our tests.", "With spin–orbit coupling a gap in r²SCAN is usually too narrow, so it needn't be nearer the real one than the gap without."], "caution": "Some of these results are doubtful; see the notes after them.", "values": {"electron_mass_mₑ": 3.6, "electron_masses_by_direction_mₑ": {"in the ab plane": 6.2, "along c": 2.0}, "electron_density_of_states_mass_mₑ": 11, "effective_density_of_conduction_states_at_300_K_per_cm3": 9e+20, "conduction_bottom_at": "near k = (0.01, 0.24, 1.36)", "distance_to_the_next_conduction_band_eV": 0.08, "hole_mass_mₑ": 1.2, "hole_masses_by_direction_mₑ": {"in the ab plane": 1.0, "along c": 1.6}, "hole_density_of_states_mass_mₑ": 8.5, "effective_density_of_valence_states_at_300_K_per_cm3": 6.2e+20, "valence_top_at": "near k = (0.23, 0.24, 1.42)", "distance_to_the_next_valence_band_eV": 0.3}, "structure": {"cell": {"a": 4.13, "c": 19.763}, "sites": [["Na", "3a", 0, 0, 0], ["Pa", "3b", 0, 0, 0.5], ["P", "6c", 0, 0, 0.2367]], "relaxed_in": "r²SCAN", "starting_structure": "a calculated one from the Alexandria database"}, "ground_state": {"method": "r²SCAN", "program": "dft", "energy_above_hull_meV_per_atom": 0, "magnetic_order": "none"}, "notes_on_the_results": {"notes": ["HSE06 puts the valence top near k = (0.14, 0.14, 0), so the holes' masses may differ from these."], "on_the_method": {"known_error": "We have no test on bands as narrow as its electrons', whose masses depend strongly on the functional, and whose real carriers often hop as small polarons."}}, "run_times": {"this_property": ["r²SCAN single point with band energies, 7 runs (4 atoms, 108 k-points): from 4 s (bands at 2 k-points) to 11 s (bands at 261 k-points) on 4 vCPUs (Intel Xeon), summing to 63 s.", "BoltzTraP2, band interpolation and Boltzmann transport (4 atoms, 6 bands, 829 irreducible k-points): 35 s on 4 vCPUs (AMD EPYC).", "Together these used 6.5 vCPU-minutes."]}}